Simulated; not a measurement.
{"formula": "La3Rh6Sb2", "space_group": "Im-3m", "property": "Mössbauer parameters", "of": {"nucleus": "121Sb"}, "method": {"name": "r²SCAN", "program": "dft", "known_error": "In our tests its isomer shifts missed 16 measured ones by 0.5 mm/s on average, and its quadrupole couplings missed 83 measured ones of various elements, three of them Sb's, by 10% in the median."}, "notes": ["The parameters are for atoms at rest. Velocities are for the γ ray of 37.13 keV. The coupling is eQVzz, for the ground level's tabulated quadrupole moment Q of −543 mb (Stone, IAEA, INDC(NDS)-0833, 2021).", "The hyperfine field rests on the calculated magnetic order, leaves out its orbital and dipolar parts, and isn't given as a value. At Sb in Pd₂MnSb it was 15% too large (Phys. Rev. C 13, OSTI 7362589).", "The isomer shift is against InSb, from the density at the nucleus by a straight line that is fitted to the measured shifts of 16 sites. In our tests that line put InSb itself at +0.47 mm/s, and not at zero. How well it ranks similar crystals hasn't been tested.", "Spin–orbit coupling is left out, which can move the gradients at and beside Sb. In our tests it moved some heavy elements' by next to nothing, and Bi's in Bi₂Se₃ by over half.", "The gradients are those of the magnetic state, whose order, uneven filling of the orbitals or slight distortion can give a site a gradient or an asymmetry that the structure's symmetry forbids.", "The remaining notes are on the crystal's structure and ground state.", "r²SCAN can give a metal moments that are too large, or that the real one lacks, and can choose the wrong order."], "caution": "The crystal's structure or ground state is in some doubt; see the notes after the results.", "structure": {"cell": {"a": 9.618}, "sites": [["La", "12e", 0.2901, 0, 0], ["Rh", "24h", 0, 0.3501, 0.3501], ["Sb", "8c", 0.25, 0.25, 0.25]], "relaxed_in": "r²SCAN", "starting_structure": "a calculated one from the Alexandria database"}, "values": {"sites": {"Sb": {"isomer_shift_mm_per_s": 1.56, "quadrupole_coupling_mm_per_s": 11.05, "Vzz_1e21_V_per_m2": -25.2, "asymmetry": 0, "Vzz_axis": "along ⟨111⟩", "contact_hyperfine_field_T": null}}}, "ground_state": {"method": "r²SCAN", "program": "dft", "energy_above_hull_meV_per_atom": 24, "magnetic_order": "ferromagnetic", "kind_of_order_is_decided_in_this_method": false}, "notes_on_the_results": {"notes": ["At Sb the calculation gives a contact hyperfine field of −1.1 T, counted as positive along the crystal's net spin moment.", "By Löwdin's projections, Sb's valence shell holds 1.50 s and 3.37 p electrons, of which the p orbital along the axis of Vzz holds 1.30 electrons, and the two across it 1.04 each on average. These counts move charge from anions to cations, so they compare only between sites with like neighbours, and to about 0.03 electron. In our tests such counts followed large changes of a gradient, but not always those of about 10%. In a few test crystals an s electron was worth about −19 mm/s of shift, and a p electron +1.", "The remaining notes are on the crystal's structure and ground state.", "The magnetic order is undecided, since a rougher run with opposed spins, which are slight within the atomic spheres, ended near or below parallel spins and wasn't followed up."]}, "run_times": {"this_property": ["r²SCAN single point with electric field gradients, 2 runs (22 atoms, spin-polarised): 50 s (6×6×6 k-mesh) and 81 s (8×8×8 k-mesh) on 16 vCPUs (Intel Xeon).", "r²SCAN single point (22 atoms, 6×6×6 k-mesh, spin-polarised): 70 s on 16 vCPUs (Intel Xeon).", "Together these used 54 vCPU-minutes."]}}